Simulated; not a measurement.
{"formula": "Ac3Al2VO9", "space_group": "P-3m1", "property": "a calculation that gave no result", "of": {"calculation": "magnetocrystalline anisotropy", "settings": {"functional": "r2SCAN", "self-consistent": false}}, "method": {"name": "magnetocrystalline anisotropy, for the crystal as relaxed in r²SCAN+U (U = 1 eV on V)", "program": "dft"}, "notes": ["The remaining notes are on the crystal's structure and ground state.", "In our tests on oxides, the gap in r²SCAN with a U missed measured ones by 0.5 eV on average, and was about as often too wide as too narrow.", "r²SCAN+U can choose the wrong magnetic order, or give one to a crystal that really has none."], "structure": {"cell": {"a": 5.503, "c": 6.787}, "sites": [["Al", "2d", "1/3", "2/3", 0.1623], ["Ac", "1a", 0, 0, 0], ["Ac", "2d", "1/3", "2/3", 0.6676], ["V", "1b", 0, 0, 0.5], ["O", "3e", 0.5, 0, 0], ["O", "6i", 0.1705, 0.8295, 0.3263]], "relaxed_in": "r²SCAN+U (U = 1 eV on V)", "starting_structure": "a calculated one from the Alexandria database"}, "ground_state": {"method": "r²SCAN+U", "program": "dft", "energy_above_hull_meV_per_atom": 3, "magnetic_order": "antiferromagnetic"}, "notes_on_the_results": {"notes": ["The anisotropy is not settled, since second variation comes out unstable, and self-consistent runs alone aren't made for an order of so low a symmetry. The finest k-mesh has 48 points, with a smearing of 0.05 eV. An unstable response may be the method's fault, or the calculated collinear order may be no minimum."]}, "run_times": {"this_calculation": ["r²SCAN single point with force-theorem magnetic anisotropy, stopped by an error, 3 runs (30 atoms, 24 k-points, spin-polarised): 30 s to 3.1 min each on 16 vCPUs, summing to 5.0 min.", "r²SCAN single point, 2 runs (30 atoms, spin-polarised): 51 s (24 k-points) and 62 s (48 k-points) on 16 vCPUs (Intel Xeon).", "pymatgen, Ewald sums of magnetic dipoles: 2 s on 4 vCPUs (Intel Xeon).", "Together these used 1.8 vCPU-hours."]}}